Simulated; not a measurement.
{"formula": "BaW2TeO9", "space_group": "P2_1", "property": "point defect", "of": {"defect": "Te on W's site", "site": ["W", "2a", 0.2797, 0.5201, 0.2638]}, "method": {"name": "r²SCAN supercell at one k-point, searched from several starting structures in PBEsol, relaxed in VASP, given its energies by single points in our DFT code, corrected for its size, and set against HSE06's band edges", "program": "VASP 6.6.1 for the supercells' structures, with our DFT code for their energies, our DFT code for the band edges and the permittivity, and pydefect 0.10.1 for the correction", "known_error": "This sort of defect wasn't checked systematically, but donors' levels deeper than 0.1 eV were 0.4 eV from measured ones on average, and anion vacancies' 0.6 eV, and localised holes were up to 0.8 eV too deep; formation energies were 0.5 eV off for Schottky and Frenkel pairs, nearly all in halides, and a like calculation of neutral oxygen vacancies was 0.8 eV off. All those tests but the oxygen vacancies' had VASP's energies for the supercells, and not our DFT code's. The cells weren't relaxed again in our DFT code, which would usually change the energies only slightly. A capture's relaxation and emission peak are more sensitive to that."}, "notes": ["An electron that might trap itself beside it wasn't sought. This Te has no valence electron left to give once the defect's charge is 0, so at +2 the further holes are on the host's atoms. Only the nearest neighbours are listed, so longer bonds may be left out. In such a compound of W, HSE06's gap may be too wide as well as too narrow, and the levels' depths err with it. The edges' error also passes into the formation energies of charged states, and of those with a shallow or localised carrier.", "The remaining notes are on the crystal's structure and ground state.", "A real form can lie above another if it is made at high pressure or temperature. DFT can also misrank two forms, as r²SCAN puts rutile above anatase, and hcp Co above bcc.", "In a wide-gap oxide of Ti, V, Nb, Ta, Mo or W, the gap in r²SCAN is typically 0 to 15% below the measured edge of absorption, by our tests."], "caution": "The crystal's structure or ground state is in some doubt; see the notes after the results.", "values": {"host_band_gap_eV": 4.61, "stable_charges": [2, 1, 0, -2], "transition_levels": [{"charges": "+2/+1", "above_valence_band_eV": null, "below_conduction_band_eV": null}, {"charges": "+1/0", "above_valence_band_eV": 1.35, "below_conduction_band_eV": 3.26, "kind": "hole localised at the defect"}, {"charges": "0/-2", "above_valence_band_eV": 3.19, "below_conduction_band_eV": 1.42}], "formation_energy_with_fermi_level_at_valence_band_top_eV": {"+2": null, "+1": -0.57, "0": 0.78, "-1": 4.35, "-2": 7.16}, "formation_energy_with_fermi_level_in_mid_gap_eV": 0.78, "growth_for_these_energies": {"favours_the_defect": "most", "chemical_potentials_from_elements_at_0_K_eV": {"Te": -0.97, "W": -5.95}, "in_equilibrium_with": ["O₂ gas at 1000 K and 1 bar", "solid TeO₂ from the Materials Project", "solid WO₃ from the Materials Project"]}, "opposite_growth": {"chemical_potentials_from_elements_at_0_K_eV": {"Te": 0.0, "W": -4.49}, "in_equilibrium_with": ["elemental Te", "solid TeO₂ from the Materials Project", "solid WO₃ from the Materials Project"], "adds_to_formation_energy_eV": 0.49}, "unpaired_electrons": {"+2": null, "+1": 1, "0": 0, "-2": 0}, "capture_of_a_carrier": {"charge_before": -2, "captures": "hole", "zero_phonon_line_eV": 2.81, "relaxation_energy_eV": 1.37, "mean_phonon_energy_meV": 41, "huang_rhys_factor": 33.3, "classical_barrier_to_nonradiative_capture_eV": 0.38, "emission_peak_if_radiative_eV": 1.44, "emission_width_at_300_K_eV": 0.69}}, "structure": {"cell": {"a": 5.518, "b": 7.471, "c": 8.914, "beta": 90.38}, "sites": [["Ba", "2a", 0.2339, 0, 0.4372], ["W", "2a", 0.2797, 0.5201, 0.2638], ["W", "2a", 0.2777, 0.6985, 0.8243], ["Te", "2a", 0.1231, 0.2588, 0.9134], ["O", "2a", 0.0117, 0.144, 0.7037], ["O", "2a", 0.0399, 0.4813, 0.8289], ["O", "2a", 0.0494, 0.3413, 0.1254], ["O", "2a", 0.2074, 0.6779, 0.0564], ["O", "2a", 0.2123, 0.7195, 0.6314], ["O", "2a", 0.2692, 0.3719, 0.416], ["O", "2a", 0.4668, 0.9047, 0.8562], ["O", "2a", 0.4826, 0.0463, 0.1712], ["O", "2a", 0.478, 0.6844, 0.3334]], "relaxed_in": "r²SCAN", "starting_structure": "a measured one from the Crystallography Open Database"}, "ground_state": {"method": "r²SCAN", "program": "our DFT code", "energy_above_hull_meV_per_atom": 8, "magnetic_order": "none"}, "notes_on_the_results": {"notes": ["Charges from +2 to −2 were calculated, in a supercell of 104 atoms whose images lie 11.6 Å apart. There, at one mean-value k-point, away from Γ, VASP relaxed 19 defect structures with PBEsol, and then, with r²SCAN, the best at each charge that the defect held. A relaxation stops, often at its first step in the second functional, once it is predicted to gain under 4 meV more in the first or 8 meV in the second, and that gain is counted. One that runs out of steps may have up to 50 meV left. The size correction (after Kumagai and Oba) uses a static permittivity of 13 to 23 by axis. Of two sites it is on the one that is lowest at a charge of 0, by 0.05 eV in PBEsol. Its other charges were started only there, and on another site its levels may differ.", "Aligned by the mean electrostatic potential, HSE06's valence-band top lies 0.60 eV below r²SCAN's, and its conduction-band bottom 0.42 eV above r²SCAN's, whose gap is 3.59 eV with the supercell's settings. These values leave out spin–orbit coupling, which narrows the ground state's gap by 0.08 eV. Unless it is said below, a deep level stays put while those edges move, so its depth changes by that edge's shift.", "The formation energies and levels are from single points in our DFT code with r²SCAN, at the same k-point, on the structures that VASP relaxed: the perfect cell's and the defect's at charges of +2, +1, 0, −1 and −2, and also as the trapped hole distorts it. The elements' energies are our DFT code's too, as the chemical potentials are. The structures, the spins, the orbitals that decide which states count and the relaxation that follows a capture are VASP's. So are r²SCAN's own gap and band edges above, and the energy by which the perfect crystal traps a carrier, which therefore compares only roughly with the energies here.", "The level (+2/+1) isn't settled, since if the localised hole comes out too deep, it comes out too near the valence band. At the level (+1/0) the hole is localised on a pair of O that were 2.77 Å apart. Its energy is taken from the orbital that it empties, in the distorted cell with that orbital filled, since r²SCAN would spread it out, and moves with the valence-band top from r²SCAN to HSE06. The level (0/−2) takes more than one electron at once (negative U), and there the charge −1 lies 0.38 eV higher.", "At a charge of 0, it has 6 O at 1.84 to 2.10 Å, where W had 6 O at 1.75 to 2.23 Å. At a charge of +2, it has 6 O at 1.82 to 2.03 Å, where W had 4 O at 1.75 to 1.97 Å, and lies 0.5 Å off the site, and one O atom has moved 1.1 Å off its site. At a charge of −2, it has 3 O at 1.88 to 1.97 Å, where W had 4 O at 1.75 to 1.97 Å (of which 1 O is now 2.59 Å away), and one O atom has moved 0.9 Å away from the defect's site. At a charge of +1 the defect has the localised hole. It is shared by two O, which close from 2.77 to 2.45 Å and hold 58% and 34% of its orbital.", "At a charge of −2 the defect can capture a hole from the valence-band top, which frees 2.81 eV. The atoms then move, by 7.6 amu^½ Å in mass-weighted distance, and give 1.37 eV to phonons, so the emission peaks at 1.44 eV. Of that relaxation, 0.28 eV is the correction for the cell's size, mostly for the ions' polarisation beyond it. The motion and its forces are only those within the cell. By the forces that set off that motion, the phonons' mean energy is 41 meV, and so the Huang–Rhys factor is 33. That makes the band 0.56 eV wide at half its height in the cold, and 0.69 eV at 300 K. The two states' parabolas cross 0.38 eV up, which is the classical barrier to capture without light. Any error in HSE06's gap passes into these energies. This capture is at the level (−1/−2), 2.81 eV above the valence-band top and 1.80 eV below the conduction-band bottom. That isn't among the levels above, since the state at a charge of −1 misses being stable by 0.38 eV where it comes nearest. In that state, with one unpaired electron and 40% of the atoms' spin on one Te and one O, it has 4 O at 1.85 to 2.18 Å, where W had 4 O at 1.75 to 1.97 Å. Stiff modes rule the phonons' mean energy, so the Huang–Rhys factor is a lower bound. The hole is taken from its band's edge, though by this method it first traps itself in this crystal, by 0.71 eV, which would lower the zero-phonon line by as much. In our tests in GaN, this method's emission peaks were 0.15 to 0.9 eV too low.", "By this method a hole also traps itself in the perfect crystal, by 0.71 eV, so no more than the rest of its depth binds it to the defect.", "O₂ is taken as no richer than at 1000 K and 1 bar, and all else is at 0 K. With the Fermi level near enough to the valence-band top, or less than 1.03 eV below the conduction-band bottom, its energy is below zero, so it would form until it had pushed the Fermi level back.", "With two or more holes, this defect may have a lower structure than the search found, since the atoms around it can then bond or move in more ways than were tried. So the values that this is likeliest to change aren't given, and the others are for the structures that were found.", "The remaining notes are on the crystal's structure and ground state.", "The crystal lies 8 meV per atom above another structure of this formula, in space group Pnma."]}, "run_times": {"this_property": ["Our DFT code, HSE06 single point with band energies (26 atoms, 16 k-points, bands at 5 k-points): 3.2 min on 16 vCPUs (AMD EPYC).", "Our DFT code, r²SCAN single point with band energies (26 atoms, 48 k-points, bands at 4 k-points): 15 s on 16 vCPUs (AMD EPYC).", "Our DFT code, r²SCAN DFPT Γ-point phonons, permittivity and Born charges with their ground state (26 atoms, 24 k-points, further k-points of its own for the field's response): 88 s on 16 vCPUs (AMD EPYC).", "pydefect, finite-size charge corrections, 28 runs: 2 to 6 s each on 4 vCPUs (AMD EPYC), summing to 92 s.", "Our DFT code, r²SCAN single point, 7 runs (104 atoms, 1 k-point): from 48 s to 94 s (spin-polarised, charged cell) on 4 vCPUs (Intel Xeon), summing to 7.9 min.", "Our DFT code, r²SCAN single point with band energies (26 atoms, 48 k-points, bands at 14 k-points): 53 s on 4 vCPUs (Intel Xeon).", "Its runs, timed or not, include those on the perfect crystal, and any on an element, but not those behind its hull of competing phases."]}}